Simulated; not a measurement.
{"formula": "Mg3V2O8", "space_group": "Cmce", "property": "shifts of the vibrations at Γ with pressure", "method": {"name": "harmonic modes at Γ, from force constants by perturbation theory in r²SCAN, in cells with 2% less and more volume, with the shape and atoms relaxed", "program": "The DFT code, with our own scripts for the modes and their slopes", "known_error": "In our tests on 14 insulators without moments, half of 62 measured slopes, all under 10 cm⁻¹ per GPa, were met within 0.4, and nine in ten within 1.1."}, "notes": ["A Grüneisen parameter is −d ln ν/d ln V, and a slope is that times the frequency over the bulk modulus, both at zero pressure and 0 K.", "In our tests, two codes' Grüneisen parameters differed by up to 0.15 for lines above 170 cm⁻¹, and mostly by up to 0.4 for those from 90 to 150, and none under 90 was compared. For a line near 90 cm⁻¹ that pressure softens fast, they were −5.9 and −4.4.", "Polar modes are taken at their transverse frequencies.", "The remaining notes are on the crystal's structure and ground state.", "In our tests on thirteen oxides of pentavalent V, the gap in r²SCAN was from 13% narrower than the measured one to 30% wider, and more often wider."], "caution": "The crystal's structure or ground state is in some doubt; see the notes after the results.", "values": {"highest_mode_slope_cm-1_per_GPa": 3.9, "highest_mode_gruneisen_parameter": 0.51, "least_gruneisen_parameter_of_modes_from_50_cm-1": 0.2, "modes": [{"frequency_cm-1": 144, "symmetry": "Ag", "allowed_in": "Raman", "gruneisen_parameter": 0.2, "slope_cm-1_per_GPa": 0.2, "kinetic_energy_and_motion": "O 38%, V 36%, Mg 26%; shifts VO₄ groups"}, {"frequency_cm-1": 153, "symmetry": "B1g", "allowed_in": "Raman", "gruneisen_parameter": 0.9, "slope_cm-1_per_GPa": 1.2, "kinetic_energy_and_motion": "V 48%, O 47%; shifts VO₄ groups"}, {"frequency_cm-1": 164, "symmetry": "B2g", "allowed_in": "Raman", "gruneisen_parameter": 1.2, "slope_cm-1_per_GPa": 1.7, "kinetic_energy_and_motion": "V 50%, O 43%; shifts VO₄ groups"}, {"frequency_cm-1": 167, "symmetry": "Au", "allowed_in": "neither Raman nor infrared", "gruneisen_parameter": 0.3, "slope_cm-1_per_GPa": 0.5, "kinetic_energy_and_motion": "V 48%, O 39%; shifts VO₄ groups"}, {"frequency_cm-1": 177, "symmetry": "B1u", "allowed_in": "infrared", "gruneisen_parameter": 0.49, "slope_cm-1_per_GPa": 0.7, "kinetic_energy_and_motion": "Mg 45%, O 42%"}, {"frequency_cm-1": 181, "symmetry": "B3u", "allowed_in": "infrared", "gruneisen_parameter": 0.91, "slope_cm-1_per_GPa": 1.4, "kinetic_energy_and_motion": "Mg 68%, O 32%"}, {"frequency_cm-1": 183, "symmetry": "B1g", "allowed_in": "Raman", "gruneisen_parameter": 0.93, "slope_cm-1_per_GPa": 1.4, "kinetic_energy_and_motion": "O 51%, Mg 48%"}, {"frequency_cm-1": 197, "symmetry": "B2u", "allowed_in": "infrared", "gruneisen_parameter": 0.61, "slope_cm-1_per_GPa": 1.0, "kinetic_energy_and_motion": "O 58%, V 31%; shifts VO₄ groups"}, {"frequency_cm-1": 206, "symmetry": "Au", "allowed_in": "neither Raman nor infrared", "gruneisen_parameter": 1.36, "slope_cm-1_per_GPa": 2.3, "kinetic_energy_and_motion": "Mg 70%, O 29%"}, {"frequency_cm-1": 209, "symmetry": "Ag", "allowed_in": "Raman", "gruneisen_parameter": 1.4, "slope_cm-1_per_GPa": 2.4, "kinetic_energy_and_motion": "V 51%, O 44%; shifts VO₄ groups"}, {"frequency_cm-1": 213, "symmetry": "B1u", "allowed_in": "infrared", "gruneisen_parameter": 1.37, "slope_cm-1_per_GPa": 2.4, "kinetic_energy_and_motion": "Mg 37%, V 36%, O 27%"}, {"frequency_cm-1": 215, "symmetry": "B2g", "allowed_in": "Raman", "gruneisen_parameter": 0.91, "slope_cm-1_per_GPa": 1.6, "kinetic_energy_and_motion": "O 62%, Mg 38%"}, {"frequency_cm-1": 217, "symmetry": "B2u", "allowed_in": "infrared", "gruneisen_parameter": 0.62, "slope_cm-1_per_GPa": 1.1, "kinetic_energy_and_motion": "Mg 47%, O 28%, V 24%"}, {"frequency_cm-1": 217, "symmetry": "B3g", "allowed_in": "Raman", "gruneisen_parameter": 0.2, "slope_cm-1_per_GPa": 0.3, "kinetic_energy_and_motion": "O 47%, V 46%; shifts VO₄ groups"}, {"frequency_cm-1": 228, "symmetry": "B1g", "allowed_in": "Raman", "gruneisen_parameter": 0.82, "slope_cm-1_per_GPa": 1.6, "kinetic_energy_and_motion": "Mg 71%, O 23%"}, {"frequency_cm-1": 236, "symmetry": "B3g", "allowed_in": "Raman", "gruneisen_parameter": 0.45, "slope_cm-1_per_GPa": 0.9, "kinetic_energy_and_motion": "V 60%, O 36%; shifts VO₄ groups"}, {"frequency_cm-1": 250, "symmetry": "B3u", "allowed_in": "infrared", "gruneisen_parameter": 0.88, "slope_cm-1_per_GPa": 1.8, "kinetic_energy_and_motion": "Mg 48%, O 36%, V 16%"}, {"frequency_cm-1": 256, "symmetry": "B3g", "allowed_in": "Raman", "gruneisen_parameter": 0.55, "slope_cm-1_per_GPa": 1.2, "kinetic_energy_and_motion": "O 73%, Mg 18%"}, {"frequency_cm-1": 265, "symmetry": "B1u", "allowed_in": "infrared", "gruneisen_parameter": 0.6, "slope_cm-1_per_GPa": 1.3, "kinetic_energy_and_motion": "O 64%, Mg 34%"}, {"frequency_cm-1": 280, "symmetry": "B2g", "allowed_in": "Raman", "gruneisen_parameter": 2.17, "slope_cm-1_per_GPa": 5.0, "kinetic_energy_and_motion": "O 93%; turns VO₄ groups"}, {"frequency_cm-1": 281, "symmetry": "B1g", "allowed_in": "Raman", "gruneisen_parameter": 1.47, "slope_cm-1_per_GPa": 3.4, "kinetic_energy_and_motion": "O 94%; turns VO₄ groups"}, {"frequency_cm-1": 281, "symmetry": "Ag", "allowed_in": "Raman", "gruneisen_parameter": 0.48, "slope_cm-1_per_GPa": 1.1, "kinetic_energy_and_motion": "O 73%, V 22%"}, {"frequency_cm-1": 292, "symmetry": "Au", "allowed_in": "neither Raman nor infrared", "gruneisen_parameter": 1.18, "slope_cm-1_per_GPa": 2.9, "kinetic_energy_and_motion": "O 55%, Mg 45%"}, {"frequency_cm-1": 292, "symmetry": "B2u", "allowed_in": "infrared", "gruneisen_parameter": 1.39, "slope_cm-1_per_GPa": 3.4, "kinetic_energy_and_motion": "Mg 63%, O 23%"}, {"frequency_cm-1": 300, "symmetry": "B1u", "allowed_in": "infrared", "gruneisen_parameter": 0.42, "slope_cm-1_per_GPa": 1.0, "kinetic_energy_and_motion": "O 46%, Mg 27%, V 27%; bends VO₄ groups"}, {"frequency_cm-1": 302, "symmetry": "B3g", "allowed_in": "Raman", "gruneisen_parameter": 1.08, "slope_cm-1_per_GPa": 2.7, "kinetic_energy_and_motion": "Mg 61%, O 28%"}, {"frequency_cm-1": 314, "symmetry": "B3u", "allowed_in": "infrared", "gruneisen_parameter": 1.32, "slope_cm-1_per_GPa": 3.4, "kinetic_energy_and_motion": "Mg 74%, O 24%"}, {"frequency_cm-1": 317, "symmetry": "B2g", "allowed_in": "Raman", "gruneisen_parameter": 1.49, "slope_cm-1_per_GPa": 3.9, "kinetic_energy_and_motion": "O 52%, Mg 43%"}, {"frequency_cm-1": 321, "symmetry": "B3u", "allowed_in": "infrared", "gruneisen_parameter": 1.47, "slope_cm-1_per_GPa": 3.9, "kinetic_energy_and_motion": "O 81%; stretches Mg–O"}, {"frequency_cm-1": 332, "symmetry": "B2u", "allowed_in": "infrared", "gruneisen_parameter": 0.78, "slope_cm-1_per_GPa": 2.2, "kinetic_energy_and_motion": "O 62%, Mg 30%; bends VO₄ groups"}, {"frequency_cm-1": 335, "symmetry": "Au", "allowed_in": "neither Raman nor infrared", "gruneisen_parameter": 1.81, "slope_cm-1_per_GPa": 5.0, "kinetic_energy_and_motion": "O 53%, Mg 36%; stretches Mg–O"}, {"frequency_cm-1": 337, "symmetry": "B1g", "allowed_in": "Raman", "gruneisen_parameter": 1.45, "slope_cm-1_per_GPa": 4.0, "kinetic_energy_and_motion": "O 83%, Mg 17%; bends VO₄ groups"}, {"frequency_cm-1": 338, "symmetry": "B2u", "allowed_in": "infrared", "gruneisen_parameter": 1.08, "slope_cm-1_per_GPa": 3.0, "kinetic_energy_and_motion": "O 73%, Mg 18%; bends VO₄ groups"}, {"frequency_cm-1": 344, "symmetry": "B1u", "allowed_in": "infrared", "gruneisen_parameter": 0.92, "slope_cm-1_per_GPa": 2.6, "kinetic_energy_and_motion": "O 73%; bends VO₄ groups"}, {"frequency_cm-1": 352, "symmetry": "B3u", "allowed_in": "infrared", "gruneisen_parameter": 2.16, "slope_cm-1_per_GPa": 6.3, "kinetic_energy_and_motion": "O 65%, Mg 32%; stretches Mg–O"}, {"frequency_cm-1": 352, "symmetry": "Ag", "allowed_in": "Raman", "gruneisen_parameter": 0.78, "slope_cm-1_per_GPa": 2.3, "kinetic_energy_and_motion": "O 90%; bends VO₄ groups"}, {"frequency_cm-1": 361, "symmetry": "Ag", "allowed_in": "Raman", "gruneisen_parameter": 2.06, "slope_cm-1_per_GPa": 6.2, "kinetic_energy_and_motion": "Mg 49%, O 42%; stretches Mg–O"}, {"frequency_cm-1": 367, "symmetry": "Au", "allowed_in": "neither Raman nor infrared", "gruneisen_parameter": 1.89, "slope_cm-1_per_GPa": 5.8, "kinetic_energy_and_motion": "O 72%, Mg 27%; turns VO₄ groups"}, {"frequency_cm-1": 368, "symmetry": "B1u", "allowed_in": "infrared", "gruneisen_parameter": 1.29, "slope_cm-1_per_GPa": 4.0, "kinetic_energy_and_motion": "Mg 64%, O 30%; stretches Mg–O"}, {"frequency_cm-1": 372, "symmetry": "B2u", "allowed_in": "infrared", "gruneisen_parameter": 1.95, "slope_cm-1_per_GPa": 6.0, "kinetic_energy_and_motion": "Mg 63%, O 34%; stretches Mg–O"}, {"frequency_cm-1": 374, "symmetry": "B1g", "allowed_in": "Raman", "gruneisen_parameter": 1.85, "slope_cm-1_per_GPa": 5.8, "kinetic_energy_and_motion": "O 67%, Mg 26%; stretches Mg–O"}, {"frequency_cm-1": 384, "symmetry": "B3g", "allowed_in": "Raman", "gruneisen_parameter": 1.47, "slope_cm-1_per_GPa": 4.7, "kinetic_energy_and_motion": "O 85%; stretches Mg–O"}, {"frequency_cm-1": 393, "symmetry": "B3u", "allowed_in": "infrared", "gruneisen_parameter": 1.38, "slope_cm-1_per_GPa": 4.5, "kinetic_energy_and_motion": "O 84%, Mg 16%; stretches Mg–O"}, {"frequency_cm-1": 402, "symmetry": "B1u", "allowed_in": "infrared", "gruneisen_parameter": 1.91, "slope_cm-1_per_GPa": 6.4, "kinetic_energy_and_motion": "Mg 56%, O 43%; stretches Mg–O"}, {"frequency_cm-1": 406, "symmetry": "B3g", "allowed_in": "Raman", "gruneisen_parameter": 1.37, "slope_cm-1_per_GPa": 4.6, "kinetic_energy_and_motion": "O 63%, Mg 37%; bends VO₄ groups"}, {"frequency_cm-1": 424, "symmetry": "Ag", "allowed_in": "Raman", "gruneisen_parameter": 0.7, "slope_cm-1_per_GPa": 2.5, "kinetic_energy_and_motion": "O 93%; bends VO₄ groups"}, {"frequency_cm-1": 430, "symmetry": "B1u", "allowed_in": "infrared", "gruneisen_parameter": 1.44, "slope_cm-1_per_GPa": 5.1, "kinetic_energy_and_motion": "Mg 67%, O 32%; stretches Mg–O"}, {"frequency_cm-1": 431, "symmetry": "B3g", "allowed_in": "Raman", "gruneisen_parameter": 1.32, "slope_cm-1_per_GPa": 4.7, "kinetic_energy_and_motion": "Mg 53%, O 42%; stretches Mg–O"}, {"frequency_cm-1": 431, "symmetry": "Au", "allowed_in": "neither Raman nor infrared", "gruneisen_parameter": 1.06, "slope_cm-1_per_GPa": 3.8, "kinetic_energy_and_motion": "O 99%; bends VO₄ groups"}, {"frequency_cm-1": 435, "symmetry": "B2u", "allowed_in": "infrared", "gruneisen_parameter": 0.63, "slope_cm-1_per_GPa": 2.3, "kinetic_energy_and_motion": "O 86%; bends VO₄ groups"}, {"frequency_cm-1": 459, "symmetry": "B2g", "allowed_in": "Raman", "gruneisen_parameter": 0.89, "slope_cm-1_per_GPa": 3.4, "kinetic_energy_and_motion": "O 94%; bends VO₄ groups"}, {"frequency_cm-1": 459, "symmetry": "B1g", "allowed_in": "Raman", "gruneisen_parameter": 1.46, "slope_cm-1_per_GPa": 5.6, "kinetic_energy_and_motion": "O 69%, Mg 30%; stretches Mg–O"}, {"frequency_cm-1": 465, "symmetry": "B3u", "allowed_in": "infrared", "gruneisen_parameter": 1.38, "slope_cm-1_per_GPa": 5.3, "kinetic_energy_and_motion": "O 71%, Mg 27%; bends VO₄ groups"}, {"frequency_cm-1": 472, "symmetry": "B3g", "allowed_in": "Raman", "gruneisen_parameter": 0.72, "slope_cm-1_per_GPa": 2.8, "kinetic_energy_and_motion": "O 90%; bends VO₄ groups"}, {"frequency_cm-1": 477, "symmetry": "Ag", "allowed_in": "Raman", "gruneisen_parameter": 0.79, "slope_cm-1_per_GPa": 3.1, "kinetic_energy_and_motion": "O 94%; bends VO₄ groups"}, {"frequency_cm-1": 484, "symmetry": "B2u", "allowed_in": "infrared", "gruneisen_parameter": 1.28, "slope_cm-1_per_GPa": 5.1, "kinetic_energy_and_motion": "O 61%, Mg 36%; stretches Mg–O"}, {"frequency_cm-1": 487, "symmetry": "B2g", "allowed_in": "Raman", "gruneisen_parameter": 1.36, "slope_cm-1_per_GPa": 5.5, "kinetic_energy_and_motion": "O 91%; bends VO₄ groups"}, {"frequency_cm-1": 489, "symmetry": "B1u", "allowed_in": "infrared", "gruneisen_parameter": 1.22, "slope_cm-1_per_GPa": 5.0, "kinetic_energy_and_motion": "O 70%, Mg 29%; bends VO₄ groups"}, {"frequency_cm-1": 501, "symmetry": "Au", "allowed_in": "neither Raman nor infrared", "gruneisen_parameter": 1.15, "slope_cm-1_per_GPa": 4.8, "kinetic_energy_and_motion": "O 90%; bends VO₄ groups"}, {"frequency_cm-1": 697, "symmetry": "B1u", "allowed_in": "infrared", "gruneisen_parameter": 0.95, "slope_cm-1_per_GPa": 5.5, "kinetic_energy_and_motion": "O 66%, V 31%; stretches V–O antisymmetrically"}, {"frequency_cm-1": 698, "symmetry": "Ag", "allowed_in": "Raman", "gruneisen_parameter": 0.99, "slope_cm-1_per_GPa": 5.7, "kinetic_energy_and_motion": "O 64%, V 34%; stretches V–O antisymmetrically"}, {"frequency_cm-1": 707, "symmetry": "B2u", "allowed_in": "infrared", "gruneisen_parameter": 1.0, "slope_cm-1_per_GPa": 5.8, "kinetic_energy_and_motion": "O 68%, V 30%; stretches V–O antisymmetrically"}, {"frequency_cm-1": 746, "symmetry": "B3g", "allowed_in": "Raman", "gruneisen_parameter": 0.84, "slope_cm-1_per_GPa": 5.2, "kinetic_energy_and_motion": "O 77%, V 19%; stretches V–O"}, {"frequency_cm-1": 818, "symmetry": "B1g", "allowed_in": "Raman", "gruneisen_parameter": 0.53, "slope_cm-1_per_GPa": 3.6, "kinetic_energy_and_motion": "O 66%, V 34%; stretches V–O antisymmetrically"}, {"frequency_cm-1": 833, "symmetry": "B2g", "allowed_in": "Raman", "gruneisen_parameter": 0.53, "slope_cm-1_per_GPa": 3.7, "kinetic_energy_and_motion": "O 65%, V 35%; stretches V–O antisymmetrically"}, {"frequency_cm-1": 836, "symmetry": "Ag", "allowed_in": "Raman", "gruneisen_parameter": 0.72, "slope_cm-1_per_GPa": 5.0, "kinetic_energy_and_motion": "O 66%, V 34%; stretches V–O antisymmetrically"}, {"frequency_cm-1": 839, "symmetry": "B3u", "allowed_in": "infrared", "gruneisen_parameter": 0.44, "slope_cm-1_per_GPa": 3.1, "kinetic_energy_and_motion": "O 65%, V 34%; stretches V–O antisymmetrically"}, {"frequency_cm-1": 846, "symmetry": "B1u", "allowed_in": "infrared", "gruneisen_parameter": 0.82, "slope_cm-1_per_GPa": 5.8, "kinetic_energy_and_motion": "O 73%, V 26%; stretches V–O antisymmetrically"}, {"frequency_cm-1": 853, "symmetry": "Au", "allowed_in": "neither Raman nor infrared", "gruneisen_parameter": 0.46, "slope_cm-1_per_GPa": 3.2, "kinetic_energy_and_motion": "O 65%, V 35%; stretches V–O antisymmetrically"}, {"frequency_cm-1": 868, "symmetry": "B2u", "allowed_in": "infrared", "gruneisen_parameter": 0.73, "slope_cm-1_per_GPa": 5.3, "kinetic_energy_and_motion": "O 91%; stretches V–O"}, {"frequency_cm-1": 872, "symmetry": "B3g", "allowed_in": "Raman", "gruneisen_parameter": 0.81, "slope_cm-1_per_GPa": 5.9, "kinetic_energy_and_motion": "O 74%, V 25%; stretches V–O antisymmetrically"}, {"frequency_cm-1": 874, "symmetry": "B1u", "allowed_in": "infrared", "gruneisen_parameter": 0.48, "slope_cm-1_per_GPa": 3.5, "kinetic_energy_and_motion": "O 92%; stretches V–O"}, {"frequency_cm-1": 883, "symmetry": "Ag", "allowed_in": "Raman", "gruneisen_parameter": 0.57, "slope_cm-1_per_GPa": 4.2, "kinetic_energy_and_motion": "O 96%; stretches V–O symmetrically"}, {"frequency_cm-1": 888, "symmetry": "B3g", "allowed_in": "Raman", "gruneisen_parameter": 0.47, "slope_cm-1_per_GPa": 3.5, "kinetic_energy_and_motion": "O 85%, V 15%; stretches V–O"}, {"frequency_cm-1": 926, "symmetry": "B2u", "allowed_in": "infrared", "gruneisen_parameter": 0.51, "slope_cm-1_per_GPa": 3.9, "kinetic_energy_and_motion": "O 74%, V 25%; stretches V–O antisymmetrically"}], "bulk_modulus_GPa": 120, "percent_change_of_axes_for_1_percent_of_volume": {"a": 0.38, "b": 0.29, "c": 0.32}}, "structure": {"cell": {"a": 6.032, "b": 11.436, "c": 8.292}, "sites": [["Mg", "4a", 0, 0, 0], ["Mg", "8e", 0.25, 0.1357, 0.25], ["V", "8f", 0, 0.1203, 0.6197], ["O", "8f", 0, 0.0024, 0.2458], ["O", "8f", 0, 0.2482, 0.7262], ["O", "16g", 0.2285, 0.1176, 0.501]], "relaxed_in": "r²SCAN", "starting_structure": "a calculated one from the Materials Project"}, "ground_state": {"method": "r²SCAN", "program": "dft", "energy_above_hull_meV_per_atom": 0, "magnetic_order": "none"}, "notes_on_the_results": {"notes": ["A separate calculation of its harmonic spectrum, by frozen waves, found no imaginary mode at its own wavevectors.", "The remaining notes are on the crystal's structure and ground state.", "Learned potentials relaxed some other structures of this formula and put them higher, and DFT didn't calculate them, so one may still be lower."]}, "run_times": {"this_property": ["r²SCAN relaxation in a fixed cell, 6 runs (26 atoms, 144 k-points): from 12 s (2 steps) to 25 s (5 steps) on 16 vCPUs (AMD EPYC), summing to 1.9 min.", "r²SCAN DFPT Γ-point phonons with their ground state, 3 runs (26 atoms, 45 k-points): 38 to 46 s each on 16 vCPUs (AMD EPYC), summing to 2.1 min.", "Together these used 65 vCPU-minutes."]}}